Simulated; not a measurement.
{"formula": "NH4LiPO3F", "space_group": "P2_1/c", "property": "infrared spectrum", "method": {"name": "r²SCAN+rVV10, from the harmonic vibrations at Γ and the Born charges, with the response to a field in r²SCAN", "program": "dft", "known_error": "In our tests of r²SCAN on 200 measured infrared and Raman lines of 41 crystals, half of the frequencies were within 1.6% and nine in ten within 7%, soft ones worst, but no intensity was compared with a measurement."}, "notes": ["By symmetry, the optical modes are 33Ag + 33Bg, seen in Raman spectra alone; and 32Au + 31Bu, seen in infrared spectra alone.", "Only a few kinds of bond are examined in naming a mode's motion, so it may also stretch others.", "The lines are at their harmonic, transverse frequencies. Stability away from Γ wasn't calculated. Intensities are areas, averaged over directions and for a mole of the formula as it's written. A relative one has the largest as 100, and is null where symmetry forbids the line. Brackets give the direction of the field that is absorbed. Only the main shares of the kinetic energy are given.", "Harmonic stretches of bonds to H lie several per cent above the real ones.", "The remaining notes are on the crystal's structure and ground state.", "The gap in r²SCAN+rVV10 is typically 20 to 30% too narrow, by our tests."], "caution": "Some of these results are doubtful; see the notes after them.", "structure": {"cell": {"a": 5.47, "b": 4.935, "c": 14.084, "beta": 91.36}, "sites": [["Li", "4e", 0.1835, 0.0601, 0.2459], ["P", "4e", 0.297, 0.5653, 0.1429], ["O", "4e", 0.1269, 0.0714, 0.7106], ["O", "4e", 0.2409, 0.6365, 0.6257], ["O", "4e", 0.4335, 0.012, 0.3397], ["N", "4e", 0.24, 0.5439, 0.4225], ["H", "4e", 0.0602, -0.0053, 0.9029], ["H", "4e", 0.2548, -0.0601, 0.9955], ["H", "4e", 0.3025, 0.7209, 0.3912], ["H", "4e", 0.3407, 0.1172, 0.8991], ["F", "4e", 0.2396, 0.0733, 0.5424]], "relaxed_in": "r²SCAN+rVV10", "starting_structure": "a measured one from the Crystallography Open Database"}, "values": {"infrared_active_lines": 63, "strongest_line_cm-1": 3247, "its_intensity_km_per_mol": 1092, "total_intensity_km_per_mol": 7977, "highest_polar_longitudinal_frequency_cm-1": 3387, "lines": [{"frequency_cm-1": 54, "symmetry": "Bg", "relative_intensity": null, "raman_active": true, "kinetic_energy": "O 45%, P 27%", "motion": "shifts PO₃F groups"}, {"frequency_cm-1": 62, "symmetry": "Ag", "relative_intensity": null, "raman_active": true, "kinetic_energy": "O 49%, P 27%, F 15%", "motion": "shifts PO₃F groups"}, {"frequency_cm-1": 84, "symmetry": "Ag", "relative_intensity": null, "raman_active": true, "kinetic_energy": "O 55%, F 24%", "motion": "turns PO₃F groups"}, {"frequency_cm-1": 87, "symmetry": "Au (∥ b)", "relative_intensity": 0, "raman_active": false, "kinetic_energy": "O 51%, P 23%, N 15%", "motion": "shifts PO₃F groups"}, {"frequency_cm-1": 91, "symmetry": "Bg", "relative_intensity": null, "raman_active": true, "kinetic_energy": "O 41%, F 32%, P 20%", "motion": "shifts PO₃F groups"}, {"frequency_cm-1": 93, "symmetry": "Bu (⊥ b)", "relative_intensity": 0, "raman_active": false, "kinetic_energy": "O 37%, P 23%, F 20%", "motion": "shifts PO₃F groups"}, {"frequency_cm-1": 103, "symmetry": "Au (∥ b)", "relative_intensity": 0, "raman_active": false, "kinetic_energy": "F 59%, O 29%", "motion": "turns PO₃F groups"}, {"frequency_cm-1": 109, "symmetry": "Bg", "relative_intensity": null, "raman_active": true, "kinetic_energy": "O 41%, F 30%, P 25%", "motion": "shifts PO₃F groups"}, {"frequency_cm-1": 109, "symmetry": "Ag", "relative_intensity": null, "raman_active": true, "kinetic_energy": "F 43%, O 26%, P 20%", "motion": "shifts PO₃F groups"}, {"frequency_cm-1": 117, "symmetry": "Au (∥ b)", "relative_intensity": 0, "raman_active": false, "kinetic_energy": "F 40%, O 35%"}, {"frequency_cm-1": 117, "symmetry": "Bu (⊥ b)", "relative_intensity": 0, "raman_active": false, "kinetic_energy": "O 62%, F 29%", "motion": "turns PO₃F groups"}, {"frequency_cm-1": 126, "symmetry": "Ag", "relative_intensity": null, "raman_active": true, "kinetic_energy": "O 35%, F 29%, N 20%"}, {"frequency_cm-1": 127, "symmetry": "Bg", "relative_intensity": null, "raman_active": true, "kinetic_energy": "O 61%, F 17%", "motion": "turns PO₃F groups"}, {"frequency_cm-1": 131, "symmetry": "Bu (⊥ b)", "relative_intensity": 0, "raman_active": false, "kinetic_energy": "F 46%, O 36%", "motion": "turns PO₃F groups"}, {"frequency_cm-1": 134, "symmetry": "Bg", "relative_intensity": null, "raman_active": true, "kinetic_energy": "O 34%, N 29%, F 24%"}, {"frequency_cm-1": 143, "symmetry": "Au (∥ b)", "relative_intensity": 0, "raman_active": false, "kinetic_energy": "O 66%", "motion": "turns PO₃F groups"}, {"frequency_cm-1": 155, "symmetry": "Ag", "relative_intensity": null, "raman_active": true, "kinetic_energy": "O 73%", "motion": "turns PO₃F groups"}, {"frequency_cm-1": 164, "symmetry": "Au (∥ b)", "relative_intensity": 0, "raman_active": false, "kinetic_energy": "O 54%, N 17%", "motion": "turns PO₃F groups"}, {"frequency_cm-1": 174, "symmetry": "Ag", "relative_intensity": null, "raman_active": true, "kinetic_energy": "N 51%, O 23%, H 16%", "motion": "shifts NH₄ groups"}, {"frequency_cm-1": 177, "symmetry": "Bu (⊥ b)", "relative_intensity": 4, "raman_active": false, "kinetic_energy": "N 58%, H 19%", "motion": "shifts NH₄ groups"}, {"frequency_cm-1": 178, "symmetry": "Bg", "relative_intensity": null, "raman_active": true, "kinetic_energy": "N 55%, O 18%, H 17%", "motion": "shifts NH₄ groups"}, {"frequency_cm-1": 194, "symmetry": "Ag", "relative_intensity": null, "raman_active": true, "kinetic_energy": "O 40%, F 21%, P 20%"}, {"frequency_cm-1": 194, "symmetry": "Au (∥ b)", "relative_intensity": 10, "raman_active": false, "kinetic_energy": "N 59%, H 20%", "motion": "shifts NH₄ groups"}, {"frequency_cm-1": 207, "symmetry": "Bg", "relative_intensity": null, "raman_active": true, "kinetic_energy": "N 50%, O 23%", "motion": "shifts NH₄ groups"}, {"frequency_cm-1": 217, "symmetry": "Bu (⊥ b)", "relative_intensity": 5, "raman_active": false, "kinetic_energy": "N 48%, O 17%", "motion": "shifts NH₄ groups"}, {"frequency_cm-1": 222, "symmetry": "Ag", "relative_intensity": null, "raman_active": true, "kinetic_energy": "N 61%, H 16%, O 16%", "motion": "shifts NH₄ groups"}, {"frequency_cm-1": 225, "symmetry": "Bu (⊥ b)", "relative_intensity": 11, "raman_active": false, "kinetic_energy": "N 50%, O 27%", "motion": "shifts NH₄ groups"}, {"frequency_cm-1": 228, "symmetry": "Au (∥ b)", "relative_intensity": 4, "raman_active": false, "kinetic_energy": "N 50%, O 30%", "motion": "shifts NH₄ groups"}, {"frequency_cm-1": 238, "symmetry": "Bg", "relative_intensity": null, "raman_active": true, "kinetic_energy": "O 47%, N 25%", "motion": "turns PO₃F groups"}, {"frequency_cm-1": 242, "symmetry": "Bu (⊥ b)", "relative_intensity": 6, "raman_active": false, "kinetic_energy": "O 57%, N 15%", "motion": "turns PO₃F groups"}, {"frequency_cm-1": 251, "symmetry": "Ag", "relative_intensity": null, "raman_active": true, "kinetic_energy": "N 62%, H 18%, O 17%", "motion": "shifts NH₄ groups"}, {"frequency_cm-1": 252, "symmetry": "Bg", "relative_intensity": null, "raman_active": true, "kinetic_energy": "N 57%, O 17%, H 16%", "motion": "shifts NH₄ groups"}, {"frequency_cm-1": 263, "symmetry": "Au (∥ b)", "relative_intensity": 0, "raman_active": false, "kinetic_energy": "N 49%", "motion": "shifts NH₄ groups"}, {"frequency_cm-1": 339, "symmetry": "Ag", "relative_intensity": null, "raman_active": true, "kinetic_energy": "H 84%", "motion": "turns NH₄ groups"}, {"frequency_cm-1": 341, "symmetry": "Au (∥ b)", "relative_intensity": 6, "raman_active": false, "kinetic_energy": "H 58%", "motion": "turns NH₄ groups"}, {"frequency_cm-1": 343, "symmetry": "Bg", "relative_intensity": null, "raman_active": true, "kinetic_energy": "H 89%", "motion": "turns NH₄ groups"}, {"frequency_cm-1": 348, "symmetry": "Bu (⊥ b)", "relative_intensity": 0, "raman_active": false, "kinetic_energy": "H 86%", "motion": "turns NH₄ groups"}, {"frequency_cm-1": 351, "symmetry": "Ag", "relative_intensity": null, "raman_active": true, "kinetic_energy": "Li 43%, O 29%, F 19%"}, {"frequency_cm-1": 354, "symmetry": "Au (∥ b)", "relative_intensity": 2, "raman_active": false, "kinetic_energy": "Li 37%, H 33%, O 21%"}, {"frequency_cm-1": 362, "symmetry": "Bu (⊥ b)", "relative_intensity": 8, "raman_active": false, "kinetic_energy": "O 47%, Li 32%, F 19%", "motion": "bends PO₃F groups"}, {"frequency_cm-1": 369, "symmetry": "Bg", "relative_intensity": null, "raman_active": true, "kinetic_energy": "O 48%, Li 29%, F 20%", "motion": "bends PO₃F groups"}, {"frequency_cm-1": 370, "symmetry": "Ag", "relative_intensity": null, "raman_active": true, "kinetic_energy": "O 59%, F 24%", "motion": "bends PO₃F groups"}, {"frequency_cm-1": 375, "symmetry": "Au (∥ b)", "relative_intensity": 0, "raman_active": false, "kinetic_energy": "O 62%, F 25%", "motion": "bends PO₃F groups"}, {"frequency_cm-1": 376, "symmetry": "Bg", "relative_intensity": null, "raman_active": true, "kinetic_energy": "O 61%, F 22%", "motion": "bends PO₃F groups"}, {"frequency_cm-1": 389, "symmetry": "Bu (⊥ b)", "relative_intensity": 0, "raman_active": false, "kinetic_energy": "O 74%, F 18%", "motion": "bends PO₃F groups"}, {"frequency_cm-1": 405, "symmetry": "Ag", "relative_intensity": null, "raman_active": true, "kinetic_energy": "Li 65%, O 21%"}, {"frequency_cm-1": 406, "symmetry": "Au (∥ b)", "relative_intensity": 3, "raman_active": false, "kinetic_energy": "Li 63%, O 28%"}, {"frequency_cm-1": 423, "symmetry": "Bg", "relative_intensity": null, "raman_active": true, "kinetic_energy": "Li 64%, O 22%"}, {"frequency_cm-1": 428, "symmetry": "Bu (⊥ b)", "relative_intensity": 1, "raman_active": false, "kinetic_energy": "H 55%, Li 38%", "motion": "turns NH₄ groups"}, {"frequency_cm-1": 430, "symmetry": "Ag", "relative_intensity": null, "raman_active": true, "kinetic_energy": "H 74%", "motion": "turns NH₄ groups"}, {"frequency_cm-1": 432, "symmetry": "Bu (⊥ b)", "relative_intensity": 8, "raman_active": false, "kinetic_energy": "Li 43%, H 30%, O 19%"}, {"frequency_cm-1": 435, "symmetry": "Bg", "relative_intensity": null, "raman_active": true, "kinetic_energy": "H 82%", "motion": "turns NH₄ groups"}, {"frequency_cm-1": 438, "symmetry": "Au (∥ b)", "relative_intensity": 0, "raman_active": false, "kinetic_energy": "H 82%", "motion": "turns NH₄ groups"}, {"frequency_cm-1": 445, "symmetry": "Ag", "relative_intensity": null, "raman_active": true, "kinetic_energy": "Li 59%, O 26%"}, {"frequency_cm-1": 448, "symmetry": "Au (∥ b)", "relative_intensity": 4, "raman_active": false, "kinetic_energy": "Li 54%, O 25%, H 16%"}, {"frequency_cm-1": 455, "symmetry": "Bu (⊥ b)", "relative_intensity": 8, "raman_active": false, "kinetic_energy": "Li 63%"}, {"frequency_cm-1": 464, "symmetry": "Bg", "relative_intensity": null, "raman_active": true, "kinetic_energy": "Li 63%, O 17%"}, {"frequency_cm-1": 491, "symmetry": "Au (∥ b)", "relative_intensity": 6, "raman_active": false, "kinetic_energy": "Li 57%, O 36%"}, {"frequency_cm-1": 491, "symmetry": "Ag", "relative_intensity": null, "raman_active": true, "kinetic_energy": "Li 55%, O 32%"}, {"frequency_cm-1": 504, "symmetry": "Bg", "relative_intensity": null, "raman_active": true, "kinetic_energy": "Li 47%, O 21%"}, {"frequency_cm-1": 511, "symmetry": "Bu (⊥ b)", "relative_intensity": 2, "raman_active": false, "kinetic_energy": "Li 41%, O 33%"}, {"frequency_cm-1": 524, "symmetry": "Ag", "relative_intensity": null, "raman_active": true, "kinetic_energy": "H 50%, O 29%"}, {"frequency_cm-1": 532, "symmetry": "Bu (⊥ b)", "relative_intensity": 22, "raman_active": false, "kinetic_energy": "O 53%, Li 31%", "motion": "bends PO₃F groups"}, {"frequency_cm-1": 534, "symmetry": "Bg", "relative_intensity": null, "raman_active": true, "kinetic_energy": "H 60%, O 26%", "motion": "turns NH₄ groups"}, {"frequency_cm-1": 538, "symmetry": "Au (∥ b)", "relative_intensity": 3, "raman_active": false, "kinetic_energy": "O 58%, F 25%", "motion": "bends PO₃F groups"}, {"frequency_cm-1": 541, "symmetry": "Ag", "relative_intensity": null, "raman_active": true, "kinetic_energy": "O 51%, F 24%", "motion": "bends PO₃F groups"}, {"frequency_cm-1": 552, "symmetry": "Bg", "relative_intensity": null, "raman_active": true, "kinetic_energy": "O 50%, Li 19%, P 16%", "motion": "bends PO₃F groups"}, {"frequency_cm-1": 553, "symmetry": "Bu (⊥ b)", "relative_intensity": 5, "raman_active": false, "kinetic_energy": "O 42%, H 30%, P 16%", "motion": "bends PO₃F groups"}, {"frequency_cm-1": 557, "symmetry": "Au (∥ b)", "relative_intensity": 3, "raman_active": false, "kinetic_energy": "O 59%, P 19%", "motion": "bends PO₃F groups"}, {"frequency_cm-1": 567, "symmetry": "Ag", "relative_intensity": null, "raman_active": true, "kinetic_energy": "O 45%, H 28%, P 16%", "motion": "bends PO₃F groups"}, {"frequency_cm-1": 574, "symmetry": "Bu (⊥ b)", "relative_intensity": 1, "raman_active": false, "kinetic_energy": "O 57%, P 19%", "motion": "bends PO₃F groups"}, {"frequency_cm-1": 574, "symmetry": "Bg", "relative_intensity": null, "raman_active": true, "kinetic_energy": "O 54%, P 19%", "motion": "bends PO₃F groups"}, {"frequency_cm-1": 586, "symmetry": "Au (∥ b)", "relative_intensity": 0, "raman_active": false, "kinetic_energy": "H 91%", "motion": "turns NH₄ groups"}, {"frequency_cm-1": 590, "symmetry": "Bg", "relative_intensity": null, "raman_active": true, "kinetic_energy": "O 48%, Li 29%", "motion": "bends PO₃F groups"}, {"frequency_cm-1": 593, "symmetry": "Bu (⊥ b)", "relative_intensity": 1, "raman_active": false, "kinetic_energy": "H 67%, O 17%", "motion": "turns NH₄ groups"}, {"frequency_cm-1": 594, "symmetry": "Au (∥ b)", "relative_intensity": 5, "raman_active": false, "kinetic_energy": "O 52%, Li 27%, P 16%", "motion": "bends PO₃F groups"}, {"frequency_cm-1": 596, "symmetry": "Ag", "relative_intensity": null, "raman_active": true, "kinetic_energy": "O 50%, Li 28%, P 15%", "motion": "bends PO₃F groups"}, {"frequency_cm-1": 765, "symmetry": "Bu (⊥ b)", "relative_intensity": 20, "raman_active": false, "kinetic_energy": "F 55%, P 40%", "motion": "stretches P–F"}, {"frequency_cm-1": 788, "symmetry": "Ag", "relative_intensity": null, "raman_active": true, "kinetic_energy": "F 50%, P 39%", "motion": "stretches P–F"}, {"frequency_cm-1": 790, "symmetry": "Bg", "relative_intensity": null, "raman_active": true, "kinetic_energy": "F 49%, P 39%", "motion": "stretches P–F"}, {"frequency_cm-1": 797, "symmetry": "Au (∥ b)", "relative_intensity": 9, "raman_active": false, "kinetic_energy": "F 50%, P 38%", "motion": "stretches P–F"}, {"frequency_cm-1": 1002, "symmetry": "Bu (⊥ b)", "relative_intensity": 5, "raman_active": false, "kinetic_energy": "O 89%", "motion": "stretches P–O symmetrically"}, {"frequency_cm-1": 1005, "symmetry": "Au (∥ b)", "relative_intensity": 12, "raman_active": false, "kinetic_energy": "O 86%", "motion": "stretches P–O symmetrically"}, {"frequency_cm-1": 1008, "symmetry": "Ag", "relative_intensity": null, "raman_active": true, "kinetic_energy": "O 86%", "motion": "stretches P–O symmetrically"}, {"frequency_cm-1": 1011, "symmetry": "Bg", "relative_intensity": null, "raman_active": true, "kinetic_energy": "O 85%", "motion": "stretches P–O symmetrically"}, {"frequency_cm-1": 1117, "symmetry": "Ag", "relative_intensity": null, "raman_active": true, "kinetic_energy": "O 57%, P 43%", "motion": "stretches P–O antisymmetrically"}, {"frequency_cm-1": 1120, "symmetry": "Bu (⊥ b)", "relative_intensity": 27, "raman_active": false, "kinetic_energy": "O 57%, P 42%", "motion": "stretches P–O antisymmetrically"}, {"frequency_cm-1": 1121, "symmetry": "Au (∥ b)", "relative_intensity": 36, "raman_active": false, "kinetic_energy": "O 56%, P 42%", "motion": "stretches P–O antisymmetrically"}, {"frequency_cm-1": 1129, "symmetry": "Bg", "relative_intensity": null, "raman_active": true, "kinetic_energy": "O 57%, P 42%", "motion": "stretches P–O antisymmetrically"}, {"frequency_cm-1": 1159, "symmetry": "Bu (⊥ b)", "relative_intensity": 63, "raman_active": false, "kinetic_energy": "O 56%, P 44%", "motion": "stretches P–O antisymmetrically"}, {"frequency_cm-1": 1166, "symmetry": "Au (∥ b)", "relative_intensity": 8, "raman_active": false, "kinetic_energy": "O 55%, P 44%", "motion": "stretches P–O antisymmetrically"}, {"frequency_cm-1": 1167, "symmetry": "Ag", "relative_intensity": null, "raman_active": true, "kinetic_energy": "O 55%, P 44%", "motion": "stretches P–O antisymmetrically"}, {"frequency_cm-1": 1176, "symmetry": "Bg", "relative_intensity": null, "raman_active": true, "kinetic_energy": "O 55%, P 44%", "motion": "stretches P–O antisymmetrically"}, {"frequency_cm-1": 1449, "symmetry": "Bg", "relative_intensity": null, "raman_active": true, "kinetic_energy": "H 87%", "motion": "bends NH₄ groups"}, {"frequency_cm-1": 1449, "symmetry": "Ag", "relative_intensity": null, "raman_active": true, "kinetic_energy": "H 87%", "motion": "bends NH₄ groups"}, {"frequency_cm-1": 1467, "symmetry": "Bu (⊥ b)", "relative_intensity": 2, "raman_active": false, "kinetic_energy": "H 88%", "motion": "bends NH₄ groups"}, {"frequency_cm-1": 1468, "symmetry": "Au (∥ b)", "relative_intensity": 3, "raman_active": false, "kinetic_energy": "H 88%", "motion": "bends NH₄ groups"}, {"frequency_cm-1": 1470, "symmetry": "Bu (⊥ b)", "relative_intensity": 16, "raman_active": false, "kinetic_energy": "H 86%", "motion": "bends NH₄ groups"}, {"frequency_cm-1": 1470, "symmetry": "Au (∥ b)", "relative_intensity": 9, "raman_active": false, "kinetic_energy": "H 86%", "motion": "bends NH₄ groups"}, {"frequency_cm-1": 1496, "symmetry": "Ag", "relative_intensity": null, "raman_active": true, "kinetic_energy": "H 88%", "motion": "bends NH₄ groups"}, {"frequency_cm-1": 1496, "symmetry": "Bg", "relative_intensity": null, "raman_active": true, "kinetic_energy": "H 88%", "motion": "bends NH₄ groups"}, {"frequency_cm-1": 1509, "symmetry": "Bu (⊥ b)", "relative_intensity": 12, "raman_active": false, "kinetic_energy": "H 87%", "motion": "bends NH₄ groups"}, {"frequency_cm-1": 1515, "symmetry": "Au (∥ b)", "relative_intensity": 3, "raman_active": false, "kinetic_energy": "H 88%", "motion": "bends NH₄ groups"}, {"frequency_cm-1": 1516, "symmetry": "Ag", "relative_intensity": null, "raman_active": true, "kinetic_energy": "H 88%", "motion": "bends NH₄ groups"}, {"frequency_cm-1": 1522, "symmetry": "Bg", "relative_intensity": null, "raman_active": true, "kinetic_energy": "H 88%", "motion": "bends NH₄ groups"}, {"frequency_cm-1": 1722, "symmetry": "Bu (⊥ b)", "relative_intensity": 0, "raman_active": false, "kinetic_energy": "H 100%", "motion": "bends NH₄ groups"}, {"frequency_cm-1": 1723, "symmetry": "Au (∥ b)", "relative_intensity": 0, "raman_active": false, "kinetic_energy": "H 100%", "motion": "bends NH₄ groups"}, {"frequency_cm-1": 1730, "symmetry": "Au (∥ b)", "relative_intensity": 0, "raman_active": false, "kinetic_energy": "H 100%", "motion": "bends NH₄ groups"}, {"frequency_cm-1": 1730, "symmetry": "Bu (⊥ b)", "relative_intensity": 0, "raman_active": false, "kinetic_energy": "H 100%", "motion": "bends NH₄ groups"}, {"frequency_cm-1": 1730, "symmetry": "Ag", "relative_intensity": null, "raman_active": true, "kinetic_energy": "H 100%", "motion": "bends NH₄ groups"}, {"frequency_cm-1": 1731, "symmetry": "Bg", "relative_intensity": null, "raman_active": true, "kinetic_energy": "H 100%", "motion": "bends NH₄ groups"}, {"frequency_cm-1": 1775, "symmetry": "Bg", "relative_intensity": null, "raman_active": true, "kinetic_energy": "H 100%", "motion": "bends NH₄ groups"}, {"frequency_cm-1": 1775, "symmetry": "Ag", "relative_intensity": null, "raman_active": true, "kinetic_energy": "H 100%", "motion": "bends NH₄ groups"}, {"frequency_cm-1": 3077, "symmetry": "Bu (⊥ b)", "relative_intensity": 38, "raman_active": false, "kinetic_energy": "H 93%", "motion": "stretches N–H"}, {"frequency_cm-1": 3081, "symmetry": "Au (∥ b)", "relative_intensity": 90, "raman_active": false, "kinetic_energy": "H 94%", "motion": "stretches N–H"}, {"frequency_cm-1": 3082, "symmetry": "Ag", "relative_intensity": null, "raman_active": true, "kinetic_energy": "H 93%", "motion": "stretches N–H"}, {"frequency_cm-1": 3082, "symmetry": "Bg", "relative_intensity": null, "raman_active": true, "kinetic_energy": "H 93%", "motion": "stretches N–H"}, {"frequency_cm-1": 3180, "symmetry": "Bu (⊥ b)", "relative_intensity": 65, "raman_active": false, "kinetic_energy": "H 95%", "motion": "stretches N–H"}, {"frequency_cm-1": 3182, "symmetry": "Au (∥ b)", "relative_intensity": 11, "raman_active": false, "kinetic_energy": "H 95%", "motion": "stretches N–H"}, {"frequency_cm-1": 3189, "symmetry": "Ag", "relative_intensity": null, "raman_active": true, "kinetic_energy": "H 91%", "motion": "stretches N–H antisymmetrically"}, {"frequency_cm-1": 3189, "symmetry": "Bg", "relative_intensity": null, "raman_active": true, "kinetic_energy": "H 91%", "motion": "stretches N–H antisymmetrically"}, {"frequency_cm-1": 3211, "symmetry": "Ag", "relative_intensity": null, "raman_active": true, "kinetic_energy": "H 96%", "motion": "stretches N–H"}, {"frequency_cm-1": 3212, "symmetry": "Bg", "relative_intensity": null, "raman_active": true, "kinetic_energy": "H 96%", "motion": "stretches N–H"}, {"frequency_cm-1": 3247, "symmetry": "Bu (⊥ b)", "relative_intensity": 100, "raman_active": false, "kinetic_energy": "H 92%", "motion": "stretches N–H antisymmetrically"}, {"frequency_cm-1": 3273, "symmetry": "Au (∥ b)", "relative_intensity": 0, "raman_active": false, "kinetic_energy": "H 92%", "motion": "stretches N–H antisymmetrically"}, {"frequency_cm-1": 3361, "symmetry": "Bg", "relative_intensity": null, "raman_active": true, "kinetic_energy": "H 93%", "motion": "stretches N–H antisymmetrically"}, {"frequency_cm-1": 3361, "symmetry": "Ag", "relative_intensity": null, "raman_active": true, "kinetic_energy": "H 93%", "motion": "stretches N–H antisymmetrically"}, {"frequency_cm-1": 3362, "symmetry": "Bu (⊥ b)", "relative_intensity": 34, "raman_active": false, "kinetic_energy": "H 93%", "motion": "stretches N–H antisymmetrically"}, {"frequency_cm-1": 3372, "symmetry": "Au (∥ b)", "relative_intensity": 34, "raman_active": false, "kinetic_energy": "H 93%", "motion": "stretches N–H antisymmetrically"}]}, "ground_state": {"method": "r²SCAN+rVV10", "program": "dft", "energy_above_hull_meV_per_atom": 0, "magnetic_order": "none"}, "notes_on_the_results": {"notes": ["The second strongest line, at 3081 cm⁻¹, is 90% as strong as the strongest, so a small error could make them change places.", "The Born charges, as means over directions and each element's atoms, are 1.05 for Li, 3.14 for P, −1.53 for O, −0.77 for N, 0.53 for H and −0.93 for F. A line's dipole needn't follow from the mean Born charges, since their principal values run from −2.26 to −0.99 for O, from 0.24 to 1.24 for H and from −1.57 to −0.59 for F."]}, "run_times": {"this_property": ["r²SCAN+rVV10 finite-difference Γ-point phonons with their ground state (44 atoms, 32 k-points): 5.7 min on 16 vCPUs (AMD EPYC).", "r²SCAN DFPT permittivity and Born charges with their ground state (44 atoms, 32 k-points, further k-points of its own for the field's response): 27 s on 16 vCPUs (AMD EPYC).", "Together these used 99 vCPU-minutes."]}}